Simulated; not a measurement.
{"formula": "Ag2AuZn", "space_group": "I4/mmm", "property": "relaxed structure and formation energy", "method": {"name": "r²SCAN", "program": "dft", "known_error": "On alloys and other crystals with few anions or none in our tests, it missed measured formation enthalpies by 0.05 eV per atom and volumes by 1.5% on average. Its competing phases and elements may have used any of our builds. Put on one zero, their energies agreed within 0.13 meV per atom in nine of ten, but about one magnetic run in fifty ended in another state."}, "notes": ["The values with spin–orbit coupling rest on a further run, with no atom moved. All the others leave it out.", "The hull is built from a list of measured and predicted phases of these elements, in the same method. Most of those were relaxed by a learned potential and then loosely by DFT, which in a few left the potential's cell as it was.", "In our tests the cohesive energies of 22 transition metals missed by 0.4 eV per atom on average, and a compound carries its elements' errors in proportion.", "The states at the Fermi level are averaged over about 0.1 eV.", "A label such as Ag1 counts that element's sites, in the structure's order.", "The formation energy is relative to fcc Ag, fcc Au and hcp Zn."], "values": {"formation_energy_eV_per_atom": -0.116, "energy_above_hull_meV_per_atom": 11, "cohesive_energy_eV_per_atom": 2.77, "band_gap_eV": 0.0, "states_at_fermi_level_per_eV_per_atom": 0.28, "unenhanced_sommerfeld_coefficient_mJ_per_K2_per_mol_of_atoms": 0.65, "density_g_per_cm3": 12.06, "volume_Å3_per_atom": 16.45, "magnetic_order": "none", "formation_energy_with_spin_orbit_eV_per_atom": -0.119, "band_gap_with_spin_orbit_eV": 0.0, "states_at_fermi_level_with_spin_orbit_per_eV_per_atom": 0.27, "dimensions_of_bonding": 3, "is_polar": false, "nearest_neighbours_Å": {"Au–Zn": 2.67, "Ag–Zn": 2.74, "Ag–Ag": 2.86}, "neighbours": {"Ag1": "8 Ag (4 at 2.86 and 4 at 2.99 Å) and 4 Au at 2.94 Å [cuboctahedron]", "Ag2": "4 Zn at 2.74 Å, 4 Ag at 2.86 Å and 4 Au at 3.00 Å", "Au": "4 Zn at 2.67 Å and 8 Ag (4 at 2.94 and 4 at 3.00 Å)", "Zn": "4 Au at 2.67 Å, 4 Ag at 2.74 Å and 4 Zn at 2.99 Å [distorted cuboctahedron]"}, "lowest_mixture_of_other_formulas": [{"formula": "AgAuZn", "space_group": "P6_3/mmc", "share_of_atoms": 0.75, "formation_energy_eV_per_atom": -0.169, "structure_is_by_analogy": true}, {"formula": "Ag", "share_of_atoms": 0.25}], "energy_above_that_mixture_meV_per_atom": 11}, "structure": {"cell": {"a": 4.234, "c": 14.684}, "sites": [["Ag", "4c", 0, 0.5, 0], ["Ag", "4e", 0, 0, 0.1315], ["Au", "4e", 0, 0, 0.3609], ["Zn", "4d", 0, 0.5, 0.25]], "relaxed_in": "r²SCAN", "before_relaxation": {"source": "a calculated one from the Alexandria database", "space_group": "I4/mmm", "cell": {"a": 4.342, "c": 14.469}, "sites": [["Ag", "4c", 0, 0.5, 0], ["Ag", "4e", 0, 0, 0.1318], ["Au", "4e", 0, 0, 0.3609], ["Zn", "4d", 0, 0.5, 0.25]]}}, "notes_on_the_results": {"notes": ["DFT reaches this structure both by itself and after a learned potential has taken the relaxation's first steps. No distortion of lower symmetry was looked for, except any that an order of spins or orbitals brings, so the crystal may be unstable against one.", "Learned potentials relaxed some other structures of this formula and put them higher, and DFT didn't calculate them. The nearest is in space group Fm-3m, and is estimated to lie about 85 meV per atom higher.", "The relaxed crystal is itself among the listed phases, one from Alexandria.", "No lower state came from starting with parallel spins."]}, "run_times": {"relaxation_and_ground_state": ["The learned potential PET-MAD, first guess at the structure, which DFT may not use (8 atoms): 10 s on 4 vCPUs (Intel Xeon).", "r²SCAN single point, 6 runs (8 atoms): from 8 s (64 k-points, spin-polarised) to 18 s (800 k-points) on 4 vCPUs (AMD EPYC), summing to 64 s.", "r²SCAN relaxation, 3 runs (8 atoms): from 11 s (100 k-points, 4 steps) to 24 s (400 k-points, 7 steps) on 4 vCPUs (AMD EPYC), summing to 52 s.", "r²SCAN single point with band energies (8 atoms, 400 k-points, bands at 172 k-points): 26 s on 4 vCPUs (AMD EPYC).", "r²SCAN single point with density of states (8 atoms, 147 k-points, 1,176-point k-mesh for the density of states): 15 s on 4 vCPUs (AMD EPYC).", "r²SCAN+SOC single point with density of states (8 atoms, 147 k-points, 1,176-point k-mesh for the density of states): 22 s on 16 vCPUs (AMD EPYC).", "Together these used 17 vCPU-minutes."]}}